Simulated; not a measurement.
{"formula": "Bi2TeS5", "space_group": "Cmcm", "property": "electronic permittivity and Born charges", "method": {"name": "HSE06 perturbation theory, with the ions held, on the structure from r²SCAN+rVV10", "program": "dft", "known_error": "In our tests of HSE06 on 19 crystals without moments, the electronic permittivity was typically 2% from the measured one, and at worst 35% too low."}, "notes": ["The remaining notes are on the crystal's structure and ground state.", "The ground state's two gaps alone don't show whether spin–orbit coupling has inverted the bands.", "Without spin–orbit coupling, the gap in r²SCAN+rVV10 of a compound of Pb, Bi or Po can be far wider than the real one, as it is in PbTe and Bi₂Te₃."], "caution": "Some of these results are doubtful; see the notes after them.", "values": {"electronic_permittivity": null, "refractive_index": null, "principal_refractive_indices": null, "birefringence": null, "reflectance_below_the_gap": null, "electronic_polarisability_Å3_per_formula_unit": null, "electronic_permittivity_tensor": null, "born_charges_e": null}, "structure": {"cell": {"a": 5.502, "b": 13.951, "c": 12.69}, "sites": [["Bi", "8f", 0, 0.1678, 0.0675], ["Te", "4c", 0, 0.8341, 0.25], ["S", "4c", 0, 0.2904, 0.25], ["S", "8f", 0, 0.0522, 0.6133], ["S", "8f", 0, 0.3144, 0.5579]], "relaxed_in": "r²SCAN+rVV10", "starting_structure": "a calculated one from the Alexandria database"}, "ground_state": {"method": "r²SCAN+rVV10", "program": "dft", "energy_above_hull_meV_per_atom": 122, "magnetic_order": "none"}, "notes_on_the_results": {"notes": ["The numbers that follow are only as calculated, and are too unsure to count as results. The response to a field didn't converge with the k-points of our usual mesh, and no finer one was run.", "Electronic permittivity ε∞, with the ions held: 17.29 along a, 6.22 along b and 8.90 along c, with a mean of 10.80. Well below the gap and above the vibrations, the mean gives a refractive index of 3.287, and the birefringence is 1.664. Light that passes straight through the layers has indices of 2.983 and 4.158, which differ by 1.176.", "Born charges in e, as means over directions: Bi +5.53 (principal values +3.27, +5.89 and +7.43), Te +6.83 (principal values +1.61, +6.03 and +12.84), S1 −5.96 (principal values −12.76, −3.88 and −1.24), S2 −2.22 (principal values −4.54, −2.06 and −0.05), S3 −3.75 (principal values −7.42, −2.26 and −1.57).", "Where the gap without exact exchange is narrow or closed, as it is here, HSE06's electronic permittivity can be far off.", "Spin–orbit coupling may invert the bands, and these values, which leave it out, could then be far off.", "The structure's stability wasn't tested in HSE06. In r²SCAN+rVV10 a vibration at Γ is imaginary, at 179i cm⁻¹."]}, "run_times": {"this_property": ["HSE06 single point (16 atoms, 16 k-points): 19 s on 16 vCPUs (AMD EPYC).", "HSE06 DFPT permittivity and Born charges with their ground state (16 atoms, 16 k-points): 24 min on 32 vCPUs (AMD EPYC).", "Together these used 13 vCPU-hours."]}}